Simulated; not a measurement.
{"material": "amorphous SiO₂/largely crystalline HfO₂ with an oxide layer of 75% Ag and 25% Be", "family": "dipole layers between amorphous silica and largely crystalline hafnia", "design": {"dopant": "Be", "codopant": "Ag", "share": 75}, "added_cations_1e14_per_cm2": {"Ag": 5.44, "Be": 1.81}, "method": "Learned potentials made this structure. NEP89 quenched the two films, and PET-MAD relaxed them, and then, with every mass set to 25 u, melted the middle of the stack at 5000 K, held it at 3200 K for 4.5 ps, cooled it to 1400 K in 9 ps and then to 100 K, and relaxed it. r²SCAN at 500 eV (PAW, Γ point, dipole correction) then relaxed it for up to 12 steps, towards 0.12 eV/Å. Atoms tagged 0 stayed where the potentials put them, and those tagged 2 moved as one body. The undoped stacks' and crystalline oxides' values were calculated beforehand in the DFT code, with the same PAW files. A threshold shift is the vacuum step of a blank, which is the same stack with a layer of HfO₂, less this stack's.", "check_against_measurements": "This method missed its check: for six elements, differences between mean shifts were 0.32 V off, where 0.25 was allowed and predicting no change gives 0.44. That supports a large change's direction, and not its size. The other quantities are unchecked. No measured shift was compared for Ag. No measured shift was compared for Be.", "limits": "There is no silicon channel, gate metal or fixed charge, and the layer was put at the interface by hand. The potentials have no explicit long-range electrostatics. PET-MAD's energies favour large dipoles more than r²SCAN's do, so it probably exaggerates differences between layers. The slab's free faces can set its gap. The melt's height is fixed by an assumed volume for each oxide, which the added thickness mostly repeats.", "note": "This is one small glass. Its step scatters from glass to glass by 0.6 to 1.2 V, depending on the layer, so only the mean of many is a prediction. A state's shares are as the DFT code divides it among the atoms, and another division would give other shares.", "zero_of_the_shifts": "The blank only adds HfO₂ to HfO₂, which should shift nothing, yet its vacuum step lies 0.26 ± 0.05 V from that of the stack with no layer, for an unknown cause. So the zero of these shifts is unsure by about that much, and those from the blank were mostly more negative than the measured ones.", "threshold_shift_of_all_cells_V": {"mean": -0.872, "standard_error": 0.078, "cells": 122, "mean_from_the_stack_with_no_layer": -0.612}, "r2SCAN": {"vacuum_step_hafnia_less_silica_eV": 0.537, "slab_gap_eV": 2.45, "highest_filled_state_shares": {"Si": 0.0, "O": 0.91, "Hf": 0.04, "Ag": 0.05, "Be": 0.0}, "lowest_empty_state_shares": {"Si": 0.02, "O": 0.44, "Hf": 0.12, "Ag": 0.41, "Be": 0.01}, "threshold_shift_V": -1.804, "largest_force_left_eV_per_angstrom": 0.042, "dopants": {"Ag": {"effective_coordination_number": 3.67, "oxygen_bond_angstrom": 2.351, "share_of_its_oxygens_on_Si": 0.43, "share_of_its_oxygens_on_Hf": 0.71}, "Be": {"effective_coordination_number": 2.89, "oxygen_bond_angstrom": 1.534, "share_of_its_oxygens_on_Si": 0.83, "share_of_its_oxygens_on_Hf": 0.17}}, "Si_O_Si_bridges": 42, "oxygens_on_one_Si": 12, "O_O_bonds": 0}, "structure_from_the_learned_potentials": {"cell_angstrom": [10.5, 10.5, 28.0], "elements": "Si O Si O O O O O O Si O O Si O O O Si O O O Si O O O Si O O O O O Si O Si Si Si Si Si Si O O O O O Si Si O O O Si O O Si O Si Si O O Si O Si O O O O Si O O O O O Si O O O O Hf O O O O Hf O O Hf O Hf Hf O O O O O Hf O Hf O Hf O Hf Hf Hf O Hf O Hf O Hf O Hf O O Hf O O Hf O Hf O O O O O O Hf Hf Hf Hf O O O O Hf O O O O O O O O O Hf O O Ag O Ag Ag Ag O Be Ag O O O Be Ag", "tags": "1101011001111011100000001111101011110001110010010010100110011011100100011222211212221212111121121112121222112221121122111211122112222222111122121111111111111", "positions_angstrom": [[8.566, 2.635, 11.644], [7.379, 9.715, 18.313], [9.562, 9.841, 6.41], [0.813, 5.506, 10.242], [8.583, 8.67, 5.802], [9.741, 3.71, 11.318], [9.662, 2.363, 17.314], [3.155, 3.699, 7.965], [9.185, 4.072, 5.705], [4.301, 6.209, 11.12], [1.697, 10.182, 10.314], [0.152, 7.677, 11.604], [8.264, 7.574, 9.344], [2.905, 9.26, 7.698], [4.139, 9.716, 9.73], [7.172, 3.36, 12.169], [2.639, 9.226, 9.292], [1.441, 1.63, 7.4], [7.373, 2.01, 5.884], [2.531, 6.176, 7.415], [7.741, 3.559, 6.336], [5.068, 5.57, 7.694], [2.299, 7.861, 5.474], [6.284, 1.317, 8.156], [2.195, 10.28, 11.933], [1.228, 2.956, 9.69], [2.576, 1.317, 12.095], [5.812, 3.157, 9.933], [8.461, 9.599, 12.93], [8.574, 0.166, 7.427], [2.887, 2.769, 12.715], [7.752, 3.458, 7.992], [4.744, 9.139, 11.106], [7.003, 2.479, 9.062], [5.741, 3.638, 11.473], [7.506, 8.879, 11.911], [7.122, 0.737, 6.9], [2.515, 6.272, 5.797], [0.587, 4.054, 7.42], [1.142, 9.735, 13.01], [5.676, 5.296, 11.479], [3.606, 5.477, 9.864], [2.121, 0.061, 5.496], [1.067, 1.28, 5.832], [0.537, 2.733, 18.036], [4.037, 5.784, 5.32], [10.129, 0.573, 5.497], [1.998, 7.776, 9.665], [3.575, 5.255, 8.249], [0.416, 9.106, 6.922], [8.116, 1.955, 10.176], [7.108, 8.424, 6.501], [7.96, 9.34, 15.645], [5.492, 5.781, 6.134], [1.964, 9.177, 6.371], [7.69, 6.272, 10.056], [3.532, 9.356, 12.158], [1.657, 3.068, 8.137], [7.347, 8.009, 8.06], [0.767, 4.018, 10.849], [9.877, 7.446, 9.085], [6.373, 9.893, 6.341], [5.018, 7.586, 10.691], [3.56, 6.426, 12.496], [0.569, 7.11, 10.186], [0.985, 2.749, 5.122], [1.237, 5.369, 5.249], [9.058, 1.64, 12.764], [6.233, 7.219, 5.868], [6.572, 4.59, 5.808], [0.334, 4.105, 5.82], [8.142, 8.856, 10.396], [3.3, 4.507, 17.681], [2.325, 8.251, 21.057], [0.562, 3.317, 22.872], [4.074, 7.137, 21.344], [5.819, 5.73, 20.858], [7.423, 1.834, 19.239], [4.116, 1.807, 19.233], [7.578, 0.51, 22.809], [5.918, 0.437, 18.744], [4.07, 3.321, 22.87], [0.568, 0.508, 22.815], [4.067, 1.886, 21.346], [1.824, 3.822, 12.065], [0.574, 7.134, 21.35], [9.232, 5.623, 18.763], [7.566, 3.32, 22.868], [0.509, 4.214, 18.748], [2.75, 2.7, 14.3], [0.239, 7.857, 14.386], [10.397, 0.559, 15.076], [9.316, 4.47, 22.445], [6.102, 9.735, 11.718], [2.598, 3.982, 15.857], [2.312, 0.474, 20.86], [3.758, 6.651, 14.487], [2.895, 8.388, 15.174], [7.678, 2.55, 17.402], [2.316, 4.469, 22.445], [8.544, 8.474, 17.372], [5.818, 3.002, 21.05], [0.486, 6.534, 15.888], [4.066, 5.761, 22.812], [0.564, 1.884, 21.343], [4.08, 8.569, 22.872], [8.57, 0.431, 14.466], [0.436, 6.759, 19.228], [5.819, 4.471, 22.439], [7.573, 8.57, 22.87], [5.824, 8.254, 21.049], [3.582, 8.275, 17.34], [0.778, 1.616, 19.224], [9.317, 5.73, 20.864], [2.184, 5.726, 18.806], [7.65, 4.442, 18.014], [9.327, 9.722, 22.441], [9.327, 8.252, 21.057], [4.422, 4.835, 15.107], [10.447, 8.73, 16.816], [5.916, 1.602, 17.151], [0.578, 8.566, 22.878], [9.185, 6.45, 16.827], [2.574, 0.762, 18.636], [1.122, 9.54, 15.418], [7.569, 1.886, 21.339], [5.826, 9.719, 22.44], [7.979, 7.136, 19.033], [4.215, 9.777, 18.543], [5.821, 0.477, 20.858], [7.565, 5.762, 22.817], [7.574, 7.137, 21.344], [4.07, 0.51, 22.814], [2.315, 2.998, 21.06], [9.322, 0.476, 20.854], [2.31, 5.726, 20.862], [0.61, 4.495, 16.12], [2.08, 5.729, 14.732], [3.735, 7.064, 19.039], [1.996, 6.929, 17.145], [0.568, 5.759, 22.822], [2.325, 9.719, 22.446], [7.747, 2.088, 15.282], [9.316, 3.004, 21.052], [5.971, 3.365, 15.081], [1.906, 2.313, 17.189], [6.709, 7.712, 14.668], [6.269, 5.867, 17.089], [5.115, 4.171, 19.003], [5.012, 7.378, 16.17], [6.956, 6.306, 11.347], [9.857, 10.464, 10.174], [2.253, 9.979, 17.072], [7.141, 7.372, 12.44], [4.434, 3.137, 12.247], [0.378, 8.343, 12.921], [10.115, 2.981, 14.822]]}, "structure_after_r2SCAN": {"cell_angstrom": [10.5, 10.5, 28.0], "elements": "Si O Si O O O O O O Si O O Si O O O Si O O O Si O O O Si O O O O O Si O Si Si Si Si Si Si O O O O O Si Si O O O Si O O Si O Si Si O O Si O Si O O O O Si O O O O O Si O O O O Hf O O O O Hf O O Hf O Hf Hf O O O O O Hf O Hf O Hf O Hf Hf Hf O Hf O Hf O Hf O Hf O O Hf O O Hf O Hf O O O O O O Hf Hf Hf Hf O O O O Hf O O O O O O O O O Hf O O Ag O Ag Ag Ag O Be Ag O O O Be Ag", "tags": "1101011001111011100000001111101011110001110010010010100110011011100100011222211212221212111121121112121222112221121122111211122112222222111122121111111111111", "positions_angstrom": [[8.532, 2.74, 11.59], [7.108, 9.856, 18.122], [9.562, 9.841, 6.41], [0.832, 5.545, 10.208], [8.583, 8.67, 5.802], [9.722, 3.793, 11.264], [9.422, 2.457, 17.124], [3.155, 3.699, 7.965], [9.185, 4.072, 5.705], [4.268, 6.273, 11.087], [1.696, 10.223, 10.28], [0.107, 7.733, 11.532], [8.268, 7.578, 9.338], [2.905, 9.26, 7.698], [4.128, 9.774, 9.708], [7.159, 3.487, 12.111], [2.626, 9.265, 9.286], [1.441, 1.63, 7.4], [7.373, 2.01, 5.884], [2.531, 6.176, 7.415], [7.741, 3.559, 6.336], [5.068, 5.57, 7.694], [2.299, 7.861, 5.474], [6.284, 1.317, 8.156], [2.188, 10.332, 11.889], [1.216, 2.978, 9.682], [2.596, 1.361, 12.036], [5.776, 3.214, 9.892], [8.456, 9.695, 12.815], [8.574, 0.166, 7.427], [2.876, 2.807, 12.68], [7.752, 3.458, 7.992], [4.722, 9.186, 11.079], [6.972, 2.501, 9.054], [5.712, 3.714, 11.431], [7.477, 8.912, 11.859], [7.122, 0.737, 6.9], [2.515, 6.272, 5.797], [0.587, 4.054, 7.42], [1.059, 9.823, 12.903], [5.636, 5.366, 11.454], [3.591, 5.496, 9.849], [2.121, 0.061, 5.496], [1.067, 1.28, 5.832], [0.288, 2.861, 17.849], [4.037, 5.784, 5.32], [10.129, 0.573, 5.497], [1.991, 7.808, 9.637], [3.575, 5.255, 8.249], [0.416, 9.106, 6.922], [8.071, 2.014, 10.168], [7.108, 8.424, 6.501], [7.716, 9.409, 15.489], [5.492, 5.781, 6.134], [1.964, 9.177, 6.371], [7.696, 6.276, 10.058], [3.509, 9.39, 12.133], [1.657, 3.068, 8.137], [7.347, 8.009, 8.06], [0.76, 4.063, 10.82], [9.868, 7.43, 9.028], [6.373, 9.893, 6.341], [4.996, 7.639, 10.646], [3.472, 6.51, 12.417], [0.557, 7.141, 10.135], [0.985, 2.749, 5.122], [1.237, 5.369, 5.249], [9.019, 1.718, 12.691], [6.233, 7.219, 5.868], [6.572, 4.59, 5.808], [0.334, 4.105, 5.82], [8.118, 8.861, 10.36], [3.032, 4.643, 17.545], [2.057, 8.398, 20.909], [0.294, 3.465, 22.724], [3.806, 7.285, 21.196], [5.551, 5.878, 20.71], [7.174, 1.972, 19.082], [3.857, 1.946, 19.081], [7.31, 0.658, 22.661], [5.661, 0.595, 18.592], [3.802, 3.469, 22.723], [0.3, 0.656, 22.667], [3.799, 2.034, 21.198], [1.805, 3.857, 12.038], [0.306, 7.282, 21.203], [8.977, 5.732, 18.641], [7.298, 3.468, 22.72], [0.241, 4.361, 18.53], [2.74, 2.726, 14.257], [0.065, 7.949, 14.272], [10.202, 0.642, 14.982], [9.048, 4.618, 22.297], [6.08, 9.781, 11.685], [2.397, 4.082, 15.732], [2.044, 0.621, 20.712], [3.533, 6.776, 14.414], [2.709, 8.545, 15.071], [7.446, 2.668, 17.258], [2.048, 4.617, 22.298], [8.282, 8.564, 17.271], [5.55, 3.149, 20.902], [0.232, 6.602, 15.752], [3.798, 5.909, 22.664], [0.296, 2.031, 21.195], [3.812, 8.717, 22.724], [8.378, 0.499, 14.41], [0.172, 6.894, 19.07], [5.551, 4.619, 22.292], [7.305, 8.718, 22.722], [5.556, 8.401, 20.901], [3.348, 8.406, 17.23], [0.519, 1.789, 19.073], [9.049, 5.878, 20.717], [1.916, 5.871, 18.669], [7.422, 4.544, 17.881], [9.059, 9.87, 22.293], [9.059, 8.399, 20.909], [4.216, 4.963, 15.009], [10.173, 8.804, 16.691], [5.676, 1.74, 16.977], [0.31, 8.714, 22.73], [8.942, 6.523, 16.692], [2.313, 0.897, 18.526], [0.902, 9.625, 15.366], [7.301, 2.034, 21.191], [5.558, 9.867, 22.293], [7.716, 7.264, 18.879], [3.986, 9.927, 18.378], [5.553, 0.625, 20.71], [7.297, 5.91, 22.67], [7.306, 7.284, 21.197], [3.802, 0.658, 22.666], [2.047, 3.146, 20.912], [9.054, 0.624, 20.706], [2.042, 5.873, 20.714], [0.377, 4.544, 15.912], [1.871, 5.834, 14.605], [3.459, 7.212, 18.904], [1.744, 7.041, 16.981], [0.3, 5.906, 22.674], [2.057, 9.867, 22.298], [7.528, 2.167, 15.115], [9.048, 3.152, 20.904], [5.74, 3.463, 14.976], [1.669, 2.428, 17.032], [6.496, 7.732, 14.593], [6.052, 5.946, 16.928], [4.835, 4.362, 18.897], [4.785, 7.485, 16.071], [6.942, 6.339, 11.336], [9.842, 10.578, 10.865], [1.949, 10.05, 17.032], [7.115, 7.421, 12.414], [4.416, 3.193, 12.202], [0.296, 8.424, 12.842], [9.888, 3.105, 14.601]]}, "run_times": ["melt and quench of 2 cells with the learned potential PET-MAD, 64 runs (157 atoms): 2,013 to 5,368 s each on 4 vCPUs (AMD EPYC, Intel Xeon).", "r²SCAN relaxation, 124 runs (157 atoms): 107 to 749 s each on 16 vCPUs (AMD EPYC, Intel Xeon).", "HSE06 single point, 4 runs (157 atoms): 592 to 692 s each on 16 vCPUs (AMD EPYC)."]}